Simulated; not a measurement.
{"formula": "Zr2Ni3Si4", "space_group": "Cmce", "property": "orbital make-up of the electronic states", "method": {"name": "r²SCAN, with Löwdin's projections of the states", "program": "our DFT code", "known_error": "In our tests on 61 crystals, our DFT code and VASP agreed within 0.05 eV on a centre and 1 point on a share nine times in ten, but another choice of orbitals often changes a share by 10 to 60% of itself, and typically moves a centre by 0.1 eV, or by 0.3 for an early metal's d and 0.7 for a metal's p."}, "notes": ["Our DFT code projects the states on free atoms' orbitals, made orthogonal by Löwdin's method, and our own script averages over energy, so counts and shares are approximate.", "A shell's centre is the mean energy of the middle 80% of its filled states, over all its element's atoms, and its marks are the means around their 10% and 90% points. Its count includes its share of the bonds, so a formally empty shell has one too.", "Energies are from the Fermi level, and states are counted down to −12 eV, or −17 for Zr 4d and Si 3p. A shell may have gaps between its marks, so its centre is a mean and needn't be a level. Weight in a distant band can pull a mark far out, and the centre too.", "Densities of states are of both spins, and are converged to about 5%, except beside narrow peaks and in dips. Those at the Fermi level are averaged over about 0.1 eV, so beside a steep edge they take in its tail.", "The rest of the states lies in shells that aren't named, such as most elements' outer s, or in no orbital, as between the atoms. Most metals' empty p shells aren't projected on, so their neighbours' counts and shares take in part of that weight."], "values": {"filled_shells": {"Zr 4d": {"electrons_per_atom": 3.3, "centre_eV": -2.86, "lower_mark_eV": -7.3, "upper_mark_eV": -0.5}, "Ni 3d": {"electrons_per_atom": 8.9, "centre_eV": -2.77, "lower_mark_eV": -4.5, "upper_mark_eV": -1.3}, "Si 3p": {"electrons_per_atom": 2.9, "centre_eV": -4.34, "lower_mark_eV": -8.4, "upper_mark_eV": -1.3}}, "states_at_the_fermi_level_per_eV_per_atom": 0.35, "mean_states_per_eV_per_atom_in_ranges_from_the_fermi_level": {"−1.5 to 0 eV": 0.53, "−0.3 to 0 eV": 0.35, "0 to 0.3 eV": 0.4, "0 to 1.5 eV": 0.37}, "shares_at_the_fermi_level_percent": {"Zr 4d": 37, "Ni 3d": 36, "Si 3p": 19, "the rest": 8}, "states_at_the_fermi_level_per_eV_per_atom_of_its_element": {"Zr 4d": 0.58, "Ni 3d": 0.37, "Si 3p": 0.15}}, "structure": {"cell": {"a": 5.179, "b": 13.696, "c": 6.864}, "sites": [["Zr", "8f", 0, 0.1044, 0.4019], ["Ni", "4a", 0, 0, 0], ["Ni", "8e", 0.25, 0.2721, 0.25], ["Si", "8e", 0.25, 0.4381, 0.25], ["Si", "8f", 0, 0.1823, 0.0216]], "relaxed_in": "r²SCAN", "starting_structure": "a calculated one from the Materials Project"}, "ground_state": {"method": "r²SCAN", "program": "our DFT code", "energy_above_hull_meV_per_atom": 9, "magnetic_order": "none"}, "notes_on_the_results": {"notes": ["Within 1.5 eV of the Fermi level the density of states, per eV and atom and averaged over about 0.1 eV, is highest (0.79) at −1.35 eV. Within 1.5 eV of the Fermi level it is lowest (0.17) at +0.65 eV."]}, "run_times": {"this_property": ["Our DFT code, r²SCAN single point with density of states (18 atoms, 320 k-points, 1,960-point k-mesh for the density of states): 58 s on 16 vCPUs (AMD EPYC)."]}}